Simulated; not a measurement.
{"material": "amorphous La₀.₉Lu₀.₁O₀.₉₁N₀.₃₉ on GaP", "family": "amorphous insulators on silicon, germanium and other cubic channels", "design": {"channel": "GaP", "host": "La", "guest": "Lu", "share": 0.1, "nitrogen": 0.3}, "what": "one periodic stack of amorphous La₀.₉Lu₀.₁O₀.₉₁N₀.₃₉ and GaP(001), with two interfaces", "formula": "Ga48La43Lu5N22O51P40", "method": "A stack is periodic, with two abrupt interfaces on GaP(001), and has no native oxide, interlayer, hydrogen or fixed charge. Both of the channel's faces end in Ga. The insulator has just enough extra anions to take the electrons of the faces' cut bonds. The insulator was melted and quenched between the faces by the learned potential PET-MAD, with every mass set to 25 u, under restraints that keep the channel whole, its back bonds free of anions, the anions apart and the film unpolarised. Then r²SCAN relaxed it for up to about eight steps at one k-point, with the channel's inner planes held, and lined up the two sides by the potentials at their atoms. The insulator's edges are medians over 6 cells of the glass alone, which PET-MAD quenched and r²SCAN relaxed. They are from PBE0 with 1/ε∞ of exact exchange, in one snapshot of PET-MAD's zero-point and 300 K vibrations. The channel's edges are HSE06's at r²SCAN's lattice, with the valence edge raised as spin–orbit coupling raises r²SCAN's. The code is our DFT code, but for the channel's lattice and spin–orbit shift and the glass's ε∞, which are VASP's.", "check_against_measurements": {"summary": "This method failed its check, against internal photoemission from one group on 12 channels and photoemission from seven groups on silicon. Between channels, a change in the insulator's conduction edge over the channel's valence edge was 0.68 eV off (root mean square), where 0.5 was allowed and predicting no change gives 0.70. A change of insulator was 0.69 eV off for electrons, against 0.64, and 0.87 for holes, against 0.92. Without silica, both were about twice as far off as predicting no change. Against internal photoemission, the conduction edges of insulators other than silica lay 0.5 eV too low on silicon, on average, and 0.5 eV too high on germanium. Barriers for holes were 0.7 eV too high on average, and Al₂O₃'s and HfO₂'s on silicon 0.9 to 2.3 eV too high. Nine of the alloy channels weren't compared, SiGe among them. The channel's gap, which the barrier for electrons subtracts, is unchecked, as are the density, the permittivity and the bonds.", "properties": {}}, "caveats": ["The potential feels no long-range field, and it sets where the ions near the interface end up, and so the interface's dipole. Melting eight pairs again in r²SCAN moved their mean barriers by up to 0.7 eV, and the standard errors leave that out.", "A stack has a gap if r²SCAN gives it over 0.3 eV at its one k-point. The others are averaged in, and the mean is unsound if they are the majority.", "By our own rule, a cell is partly crystallised if its cations' strongest Bragg peak is over half a perfect crystal's. Glassy ones have 0.15 to 0.4 of it, and some lie between.", "The hybrid's gaps of these glasses can miss those of real films by about 2 eV either way. Silica's is 9.9 eV against a measured 8.9 (Afanas'ev and Stesmans, 2000)."], "this_stack": {"electron_barrier_ev": 0.196, "hole_barrier_ev": 0.691, "r2scan_gap_at_one_k_point_ev": 1.639}, "mean_of_all_stacks": {"electron_barrier_ev": 0.329, "hole_barrier_ev": 0.557, "percent_with_a_gap": 100.0}, "partly_crystallised": false, "strongest_bragg_peak_of_the_cations": 0.28, "mean_atom_of_the_channel_faces": {"bonds_to_insulator_anions": 1.938, "bonds_to_insulator_cations": 0.062, "bonds_along_the_face": 0.0, "share_with_under_four_bonds": 0.062}, "largest_force_left_ev_angstrom": 0.371, "quench_ps": 13.8, "structure_from_learned_potential": {"lattice_angstrom": [[10.9, 0.0, 0.0], [0.0, 10.9, 0.0], [0.0, 0.0, 34.291]], "sites_fractional": [["Ga", 0.0045, 0.9943, 0.3926], ["Ga", 0.291, 0.2709, 0.4099], ["Ga", 0.0662, 0.5283, 0.4034], ["Ga", 0.2787, 0.7677, 0.3954], ["Ga", 0.4934, 0.9939, 0.3951], ["Ga", 0.7088, 0.2171, 0.3994], ["Ga", 0.515, 0.5005, 0.3908], ["Ga", 0.7261, 0.7138, 0.4026], ["P", 0.1401, 0.3701, 0.3637], ["P", 0.374, 0.1322, 0.3599], ["P", 0.1322, 0.8744, 0.3551], ["P", 0.3817, 0.6275, 0.3544], ["P", 0.6319, 0.3647, 0.3557], ["P", 0.8727, 0.1268, 0.3611], ["P", 0.6323, 0.8688, 0.3598], ["P", 0.8876, 0.6207, 0.3633], ["Ga", 0.0036, 0.2554, 0.3202], ["Ga", 0.2545, 0.0073, 0.3175], ["Ga", 0.9976, 0.7474, 0.3182], ["Ga", 0.2508, 0.5003, 0.3186], ["Ga", 0.4977, 0.2487, 0.3173], ["Ga", 0.75, 0.9969, 0.3186], ["Ga", 0.5057, 0.7542, 0.3173], ["Ga", 0.7586, 0.5013, 0.3192], ["P", 0.125, 0.125, 0.2781], ["P", 0.375, 0.375, 0.2781], ["P", 0.125, 0.625, 0.2781], ["P", 0.375, 0.875, 0.2781], ["P", 0.625, 0.125, 0.2781], ["P", 0.875, 0.375, 0.2781], ["P", 0.625, 0.625, 0.2781], ["P", 0.875, 0.875, 0.2781], ["Ga", 0.0, 0.0, 0.2384], ["Ga", 0.25, 0.25, 0.2384], ["Ga", 0.0, 0.5, 0.2384], ["Ga", 0.25, 0.75, 0.2384], ["Ga", 0.5, 0.0, 0.2384], ["Ga", 0.75, 0.25, 0.2384], ["Ga", 0.5, 0.5, 0.2384], ["Ga", 0.75, 0.75, 0.2384], ["P", 0.125, 0.375, 0.1987], ["P", 0.375, 0.125, 0.1987], ["P", 0.125, 0.875, 0.1987], ["P", 0.375, 0.625, 0.1987], ["P", 0.625, 0.375, 0.1987], ["P", 0.875, 0.125, 0.1987], ["P", 0.625, 0.875, 0.1987], ["P", 0.875, 0.625, 0.1987], ["Ga", 0.0, 0.25, 0.1589], ["Ga", 0.25, 0.0, 0.1589], ["Ga", 0.0, 0.75, 0.1589], ["Ga", 0.25, 0.5, 0.1589], ["Ga", 0.5, 0.25, 0.1589], ["Ga", 0.75, 0.0, 0.1589], ["Ga", 0.5, 0.75, 0.1589], ["Ga", 0.75, 0.5, 0.1589], ["P", 0.125, 0.125, 0.1192], ["P", 0.375, 0.375, 0.1192], ["P", 0.125, 0.625, 0.1192], ["P", 0.375, 0.875, 0.1192], ["P", 0.625, 0.125, 0.1192], ["P", 0.875, 0.375, 0.1192], ["P", 0.625, 0.625, 0.1192], ["P", 0.875, 0.875, 0.1192], ["Ga", 0.9972, 0.0042, 0.0776], ["Ga", 0.2459, 0.2472, 0.0788], ["Ga", 0.9972, 0.5024, 0.0795], ["Ga", 0.2532, 0.7475, 0.0802], ["Ga", 0.5021, 0.9991, 0.0791], ["Ga", 0.7474, 0.254, 0.0791], ["Ga", 0.5012, 0.5002, 0.0803], ["Ga", 0.7541, 0.7533, 0.078], ["P", 0.1171, 0.3732, 0.0399], ["P", 0.3725, 0.1206, 0.0391], ["P", 0.1337, 0.869, 0.0368], ["P", 0.377, 0.6224, 0.0411], ["P", 0.6248, 0.3815, 0.04], ["P", 0.8698, 0.1392, 0.035], ["P", 0.6318, 0.8833, 0.0369], ["P", 0.8802, 0.6292, 0.0377], ["Ga", 0.9696, 0.3133, 0.9931], ["Ga", 0.2937, 0.9651, 0.9986], ["Ga", 0.0437, 0.7062, 0.9961], ["Ga", 0.2509, 0.4894, 0.003], ["Ga", 0.4908, 0.2587, 0.0027], ["Ga", 0.7094, 0.0452, 0.9936], ["Ga", 0.5137, 0.7379, 0.0027], ["Ga", 0.7391, 0.5145, 0.9977], ["N", 0.389, 0.8799, 0.4258], ["La", 0.366, 0.8751, 0.5756], ["N", 0.8931, 0.9726, 0.5726], ["O", 0.0388, 0.4669, 0.8579], ["O", 0.9966, 0.5244, 0.6922], ["O", 0.3145, 0.0282, 0.5285], ["Lu", 0.5625, 0.6923, 0.6326], ["O", 0.3813, 0.6662, 0.6029], ["N", 0.7499, 0.0474, 0.6521], ["O", 0.9869, 0.4866, 0.4515], ["O", 0.7066, 0.3436, 0.7162], ["N", 0.3807, 0.1012, 0.871], ["O", 0.6633, 0.9726, 0.5091], ["La", 0.2565, 0.536, 0.8449], ["Lu", 0.5474, 0.2336, 0.7299], ["La", 0.1864, 0.8329, 0.8168], ["O", 0.3835, 0.6625, 0.8921], ["O", 0.8717, 0.1444, 0.5012], ["La", 0.1087, 0.1064, 0.7533], ["O", 0.128, 0.2551, 0.5974], ["N", 0.5925, 0.1581, 0.9702], ["La", 0.9643, 0.2955, 0.8216], ["O", 0.8768, 0.7886, 0.7052], ["O", 0.2686, 0.6466, 0.7014], ["La", 0.462, 0.5072, 0.9359], ["La", 0.8859, 0.9224, 0.5039], ["La", 0.472, 0.5118, 0.5517], ["La", 0.5538, 0.7198, 0.8504], ["Lu", 0.1839, 0.9742, 0.6721], ["N", 0.5819, 0.0234, 0.7413], ["O", 0.7723, 0.3005, 0.4431], ["La", 0.0776, 0.7334, 0.7277], ["La", 0.8527, 0.1864, 0.6927], ["O", 0.807, 0.4363, 0.8154], ["La", 0.8218, 0.9923, 0.8707], ["O", 0.437, 0.3965, 0.7396], ["O", 0.7097, 0.2181, 0.565], ["La", 0.2077, 0.6227, 0.6382], ["O", 0.2229, 0.0032, 0.9488], ["La", 0.9365, 0.1937, 0.5669], ["N", 0.7958, 0.7579, 0.4529], ["La", 0.7625, 0.7734, 0.9422], ["O", 0.9002, 0.0931, 0.7533], ["La", 0.002, 0.0078, 0.9688], ["O", 0.6012, 0.3817, 0.9102], ["O", 0.0283, 0.2185, 0.9517], ["La", 0.5746, 0.8214, 0.4688], ["La", 0.2422, 0.4482, 0.7336], ["N", 0.0839, 0.1503, 0.6856], ["La", 0.7978, 0.5903, 0.7], ["O", 0.9866, 0.8197, 0.7888], ["La", 0.2264, 0.7728, 0.9283], ["La", 0.6819, 0.0048, 0.5771], ["O", 0.4287, 0.3066, 0.5842], ["La", 0.6266, 0.2966, 0.6221], ["O", 0.857, 0.3366, 0.6291], ["O", 0.1351, 0.7105, 0.8691], ["O", 0.404, 0.8504, 0.9739], ["O", 0.3734, 0.3757, 0.9814], ["La", 0.2415, 0.9911, 0.466], ["Lu", 0.0025, 0.7552, 0.4425], ["O", 0.6028, 0.1043, 0.4249], ["O", 0.3107, 0.3716, 0.8866], ["La", 0.7876, 0.9015, 0.7567], ["La", 0.3937, 0.7697, 0.7407], ["O", 0.4935, 0.5182, 0.8291], ["La", 0.3594, 0.5717, 0.4608], ["N", 0.2855, 0.4745, 0.5164], ["O", 0.4009, 0.4008, 0.4206], ["N", 0.174, 0.6532, 0.4255], ["N", 0.6186, 0.6277, 0.9726], ["O", 0.0434, 0.7537, 0.5007], ["La", 0.5322, 0.0292, 0.8092], ["N", 0.797, 0.0027, 0.9455], ["O", 0.7722, 0.6883, 0.636], ["La", 0.4945, 0.2909, 0.8584], ["O", 0.5993, 0.4122, 0.5043], ["La", 0.1918, 0.1842, 0.8992], ["O", 0.4659, 0.7017, 0.5107], ["N", 0.0253, 0.9618, 0.4445], ["N", 0.5478, 0.8687, 0.6066], ["O", 0.7527, 0.6443, 0.7661], ["La", 0.9885, 0.5514, 0.9193], ["La", 0.7513, 0.2504, 0.9303], ["La", 0.3077, 0.2293, 0.6341], ["O", 0.8556, 0.5417, 0.5288], ["O", 0.6621, 0.1292, 0.8756], ["O", 0.0959, 0.8147, 0.6531], ["La", 0.6604, 0.2023, 0.4936], ["O", 0.7052, 0.9006, 0.8195], ["La", 0.9047, 0.6289, 0.822], ["O", 0.2316, 0.4141, 0.6628], ["La", 0.8874, 0.873, 0.6381], ["Lu", 0.0478, 0.375, 0.6434], ["N", 0.9983, 0.1276, 0.8635], ["La", 0.7536, 0.5156, 0.4686], ["La", 0.4996, 0.0147, 0.9213], ["O", 0.6158, 0.5062, 0.6083], ["O", 0.1337, 0.3062, 0.7774], ["N", 0.5945, 0.611, 0.4258], ["La", 0.2595, 0.2632, 0.5287], ["O", 0.0454, 0.5247, 0.601], ["N", 0.9914, 0.7833, 0.9489], ["La", 0.0719, 0.5435, 0.5194], ["O", 0.8276, 0.6683, 0.8827], ["O", 0.3281, 0.0022, 0.6332], ["La", 0.9958, 0.2538, 0.4572], ["O", 0.5456, 0.7517, 0.6905], ["La", 0.6288, 0.4584, 0.7801], ["La", 0.5471, 0.98, 0.6722], ["O", 0.0536, 0.3148, 0.5188], ["N", 0.8589, 0.4239, 0.9658], ["O", 0.4974, 0.201, 0.669], ["N", 0.2209, 0.2037, 0.4554], ["N", 0.1637, 0.5952, 0.9678], ["O", 0.5635, 0.2455, 0.7941], ["N", 0.2127, 0.65, 0.7831], ["La", 0.8292, 0.5337, 0.5921], ["O", 0.4232, 0.8304, 0.809], ["O", 0.613, 0.8514, 0.8987], ["N", 0.2206, 0.9133, 0.7319]]}, "structure_after_r2scan": {"lattice_angstrom": [[10.9, 0.0, 0.0], [0.0, 10.9, 0.0], [0.0, 0.0, 34.291]], "sites_fractional": [["Ga", 0.9976, 0.9916, 0.3933], ["Ga", 0.2833, 0.2693, 0.4078], ["Ga", 0.0532, 0.5278, 0.4025], ["Ga", 0.2701, 0.7656, 0.3945], ["Ga", 0.4869, 0.9888, 0.3947], ["Ga", 0.7006, 0.2131, 0.3996], ["Ga", 0.5105, 0.4972, 0.3895], ["Ga", 0.727, 0.7099, 0.402], ["P", 0.1352, 0.3712, 0.363], ["P", 0.3718, 0.1302, 0.3592], ["P", 0.1289, 0.8768, 0.3545], ["P", 0.3781, 0.6268, 0.354], ["P", 0.629, 0.3619, 0.3549], ["P", 0.868, 0.1258, 0.3613], ["P", 0.6295, 0.8661, 0.3598], ["P", 0.885, 0.6198, 0.3619], ["Ga", 0.0014, 0.2537, 0.3205], ["Ga", 0.2528, 0.0065, 0.3171], ["Ga", 0.997, 0.7474, 0.318], ["Ga", 0.2486, 0.4988, 0.3185], ["Ga", 0.4959, 0.2464, 0.3169], ["Ga", 0.7477, 0.9948, 0.3189], ["Ga", 0.504, 0.7524, 0.3172], ["Ga", 0.7567, 0.4991, 0.3191], ["P", 0.125, 0.125, 0.2781], ["P", 0.375, 0.375, 0.2781], ["P", 0.125, 0.625, 0.2781], ["P", 0.375, 0.875, 0.2781], ["P", 0.625, 0.125, 0.2781], ["P", 0.875, 0.375, 0.2781], ["P", 0.625, 0.625, 0.2781], ["P", 0.875, 0.875, 0.2781], ["Ga", 0.0, 0.0, 0.2384], ["Ga", 0.25, 0.25, 0.2384], ["Ga", 0.0, 0.5, 0.2384], ["Ga", 0.25, 0.75, 0.2384], ["Ga", 0.5, 0.0, 0.2384], ["Ga", 0.75, 0.25, 0.2384], ["Ga", 0.5, 0.5, 0.2384], ["Ga", 0.75, 0.75, 0.2384], ["P", 0.125, 0.375, 0.1987], ["P", 0.375, 0.125, 0.1987], ["P", 0.125, 0.875, 0.1987], ["P", 0.375, 0.625, 0.1987], ["P", 0.625, 0.375, 0.1987], ["P", 0.875, 0.125, 0.1987], ["P", 0.625, 0.875, 0.1987], ["P", 0.875, 0.625, 0.1987], ["Ga", 0.0, 0.25, 0.1589], ["Ga", 0.25, 0.0, 0.1589], ["Ga", 0.0, 0.75, 0.1589], ["Ga", 0.25, 0.5, 0.1589], ["Ga", 0.5, 0.25, 0.1589], ["Ga", 0.75, 0.0, 0.1589], ["Ga", 0.5, 0.75, 0.1589], ["Ga", 0.75, 0.5, 0.1589], ["P", 0.125, 0.125, 0.1192], ["P", 0.375, 0.375, 0.1192], ["P", 0.125, 0.625, 0.1192], ["P", 0.375, 0.875, 0.1192], ["P", 0.625, 0.125, 0.1192], ["P", 0.875, 0.375, 0.1192], ["P", 0.625, 0.625, 0.1192], ["P", 0.875, 0.875, 0.1192], ["Ga", 0.9976, 0.0036, 0.0776], ["Ga", 0.245, 0.2474, 0.0786], ["Ga", 0.9984, 0.5004, 0.0793], ["Ga", 0.2524, 0.748, 0.0803], ["Ga", 0.5002, 0.0005, 0.0791], ["Ga", 0.7465, 0.2539, 0.0793], ["Ga", 0.5, 0.5008, 0.0806], ["Ga", 0.7539, 0.7536, 0.0782], ["P", 0.1156, 0.3698, 0.0387], ["P", 0.3699, 0.1205, 0.0386], ["P", 0.1326, 0.869, 0.0376], ["P", 0.3748, 0.6219, 0.0412], ["P", 0.6215, 0.38, 0.0406], ["P", 0.8672, 0.137, 0.0355], ["P", 0.6301, 0.8839, 0.0377], ["P", 0.88, 0.6281, 0.0387], ["Ga", 0.9633, 0.3038, 0.993], ["Ga", 0.2892, 0.9644, 0.9979], ["Ga", 0.0412, 0.7086, 0.9972], ["Ga", 0.2491, 0.49, 0.0026], ["Ga", 0.4885, 0.2586, 0.0022], ["Ga", 0.7055, 0.0435, 0.9936], ["Ga", 0.5121, 0.7397, 0.0038], ["Ga", 0.7384, 0.513, 0.9999], ["N", 0.3812, 0.8762, 0.4251], ["La", 0.2896, 0.9025, 0.5828], ["N", 0.8909, 0.9784, 0.5746], ["O", 0.0202, 0.4499, 0.8613], ["O", 0.9324, 0.5242, 0.6891], ["O", 0.2765, 0.0321, 0.5294], ["Lu", 0.5235, 0.7146, 0.6248], ["O", 0.3457, 0.6674, 0.5993], ["N", 0.7143, 0.0572, 0.6539], ["O", 0.9746, 0.4865, 0.451], ["O", 0.6586, 0.3593, 0.7181], ["N", 0.3724, 0.0839, 0.8713], ["O", 0.6579, 0.9588, 0.5096], ["La", 0.2486, 0.5282, 0.8479], ["Lu", 0.503, 0.2406, 0.7305], ["La", 0.1681, 0.8191, 0.8137], ["O", 0.3727, 0.6555, 0.8947], ["O", 0.8577, 0.1412, 0.5004], ["La", 0.0294, 0.0545, 0.7658], ["O", 0.0828, 0.2588, 0.604], ["N", 0.5882, 0.155, 0.9702], ["La", 0.9335, 0.2948, 0.8212], ["O", 0.8331, 0.7718, 0.703], ["O", 0.2342, 0.6295, 0.7053], ["La", 0.4724, 0.5137, 0.9382], ["La", 0.8804, 0.9226, 0.5054], ["La", 0.4514, 0.5108, 0.5512], ["La", 0.5392, 0.7163, 0.8485], ["Lu", 0.1618, 0.9606, 0.6842], ["N", 0.5317, 0.0177, 0.7395], ["O", 0.7596, 0.2968, 0.4433], ["La", 0.0354, 0.7156, 0.728], ["La", 0.8121, 0.1816, 0.7002], ["O", 0.8055, 0.4637, 0.8059], ["La", 0.8033, 0.9842, 0.8635], ["O", 0.3834, 0.3863, 0.7442], ["O", 0.6749, 0.1837, 0.5652], ["La", 0.1903, 0.6199, 0.6404], ["O", 0.2145, 0.0006, 0.9487], ["La", 0.9075, 0.1955, 0.5676], ["N", 0.7893, 0.7561, 0.4526], ["La", 0.7637, 0.7721, 0.9418], ["O", 0.8253, 0.0842, 0.7607], ["La", 0.9941, 0.0044, 0.9692], ["O", 0.5972, 0.3785, 0.9105], ["O", 0.0095, 0.2158, 0.9476], ["La", 0.5713, 0.8126, 0.467], ["La", 0.1889, 0.4308, 0.7386], ["N", 0.9987, 0.0635, 0.6948], ["La", 0.7289, 0.5884, 0.6959], ["O", 0.9503, 0.8251, 0.7872], ["La", 0.2166, 0.7733, 0.9275], ["La", 0.6653, 0.9695, 0.5785], ["O", 0.3958, 0.312, 0.5837], ["La", 0.6033, 0.2925, 0.6186], ["O", 0.8168, 0.3541, 0.6209], ["O", 0.1176, 0.7012, 0.8703], ["O", 0.4011, 0.8502, 0.974], ["O", 0.3735, 0.3789, 0.9807], ["La", 0.2312, 0.9907, 0.4641], ["Lu", 0.9948, 0.7498, 0.4446], ["O", 0.5948, 0.0986, 0.4243], ["O", 0.284, 0.3473, 0.8808], ["La", 0.7277, 0.8839, 0.7526], ["La", 0.3791, 0.7434, 0.7394], ["O", 0.4745, 0.5085, 0.8324], ["La", 0.3448, 0.5637, 0.4583], ["N", 0.2683, 0.4759, 0.515], ["O", 0.3967, 0.3959, 0.4185], ["N", 0.1637, 0.6516, 0.4237], ["N", 0.6207, 0.6296, 0.9749], ["O", 0.038, 0.75, 0.5027], ["La", 0.4887, 0.0206, 0.8073], ["N", 0.7897, 0.9992, 0.9454], ["O", 0.7231, 0.7533, 0.6184], ["La", 0.4831, 0.2821, 0.8608], ["O", 0.5871, 0.3944, 0.5075], ["La", 0.1774, 0.1647, 0.8935], ["O", 0.4798, 0.6673, 0.5038], ["N", 0.0174, 0.9586, 0.4449], ["N", 0.4803, 0.8949, 0.6029], ["O", 0.6408, 0.6529, 0.7549], ["La", 0.9839, 0.5343, 0.9234], ["La", 0.7494, 0.2436, 0.9299], ["La", 0.2721, 0.2437, 0.6347], ["O", 0.834, 0.548, 0.5291], ["O", 0.6591, 0.1306, 0.8747], ["O", 0.0873, 0.8073, 0.6562], ["La", 0.6454, 0.1881, 0.4938], ["O", 0.6621, 0.8893, 0.8172], ["La", 0.923, 0.6273, 0.8277], ["O", 0.177, 0.4071, 0.6673], ["La", 0.8799, 0.9024, 0.6436], ["Lu", 0.9964, 0.3989, 0.641], ["N", 0.9903, 0.0982, 0.8509], ["La", 0.7332, 0.5069, 0.4698], ["La", 0.4981, 0.0056, 0.9221], ["O", 0.5929, 0.5205, 0.6121], ["O", 0.066, 0.2744, 0.7714], ["N", 0.5955, 0.6059, 0.423], ["La", 0.2462, 0.2633, 0.5259], ["O", 0.0184, 0.5418, 0.5998], ["N", 0.9882, 0.7885, 0.9508], ["La", 0.0547, 0.5408, 0.5219], ["O", 0.8333, 0.6564, 0.8872], ["O", 0.2821, 0.0261, 0.6406], ["La", 0.9816, 0.2542, 0.457], ["O", 0.5035, 0.7556, 0.6832], ["La", 0.6086, 0.4538, 0.782], ["La", 0.5056, 0.9937, 0.6702], ["O", 0.0407, 0.3112, 0.5187], ["N", 0.8511, 0.4164, 0.9682], ["O", 0.4659, 0.2145, 0.6681], ["N", 0.2144, 0.2036, 0.4537], ["N", 0.1568, 0.5961, 0.9689], ["O", 0.5338, 0.2396, 0.795], ["N", 0.1473, 0.6161, 0.7873], ["La", 0.7976, 0.5703, 0.5907], ["O", 0.3908, 0.8057, 0.809], ["O", 0.6094, 0.8428, 0.8977], ["N", 0.1948, 0.8832, 0.7422]]}, "definitions": "The barrier for holes is the channel's valence edge less the insulator's, and that for electrons is the insulator's conduction edge less the channel's. By our own rule, the glass's valence edge passes over one filled level for every 20 anions, which in oxides usually puts it 0.2 to 0.7 eV under the highest, and with nitrogen can put it further. Its conduction edge passes over up to as many empty levels that are spread over fewer than ten atoms.", "run_times": ["r²SCAN and HSE06 on the channel's crystal in our DFT code (8 atoms): 15 s on 16 vCPUs (AMD EPYC).", "melt, quench and vibrations of the glass with PET-MAD, 6 runs (92 atoms): 1,698 to 2,398 s each on 4 vCPUs (AMD EPYC).", "r²SCAN relaxation of the glass in our DFT code, 6 runs (92 atoms): 297 to 1,045 s each on 16 vCPUs (AMD EPYC).", "levels of the glass in our DFT code, once with HSE06 and twice with dielectric-dependent PBE0, 6 runs (92 atoms): 598 to 1,269 s each on 16 vCPUs (AMD EPYC, Intel Xeon).", "melt and quench of the insulator on the channel with PET-MAD, 10 runs (209 atoms): 446 to 1,494 s each on 16 vCPUs (AMD EPYC, Intel Xeon).", "r²SCAN relaxation of the stack in our DFT code, 10 runs (209 atoms): 234 to 808 s each on 16 vCPUs (AMD EPYC, Intel Xeon)."]}